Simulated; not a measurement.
{"formula": "Ra2ZnF6", "space_group": "I4/mmm", "property": "electric field gradients and quadrupole couplings", "method": {"name": "r²SCAN", "program": "dft", "known_error": "In our tests on 74 crystals, 83 quadrupole couplings of various elements lay typically 10% from the measured ones, and within 25% four times in five, though small ones can be far off."}, "notes": ["The gradients are for atoms at rest. Vzz is the tensor's principal value of largest size. A coupling is the size of eQVzz/h, for the isotope's tabulated quadrupole moment Q (Stone, IAEA, INDC(NDS)-0833, 2021). A site's number counts its element's sites in the structure's order.", "We haven't compared a gradient at Ra with measurement, so the known error doesn't cover it.", "The values leave out spin–orbit coupling.", "The remaining notes are on the crystal's structure and ground state.", "Nearly all the compounds of Ra from which the hull is built are copies of like elements' compounds, so a missing competing phase is likelier than usual.", "The gap of a halide in r²SCAN is typically 25 to 35% too narrow, by our tests."], "values": {"sites": {"Ra": {"Vzz_1e21_V_per_m2": 0.72, "asymmetry": 0.0}, "Zn": {"Vzz_1e21_V_per_m2": -6.81, "asymmetry": 0.0, "Vzz_axis": "along c (towards a neighbouring F)", "isotope": "67Zn", "quadrupole_coupling_size_MHz": 20.1, "highest_NQR_line_MHz": 6.03}, "F1": {"Vzz_1e21_V_per_m2": 7.02, "asymmetry": 0.02}, "F2": {"Vzz_1e21_V_per_m2": 1.12, "asymmetry": 0.0}, "F3": {"Vzz_1e21_V_per_m2": 4.91, "asymmetry": 0.0}}}, "structure": {"cell": {"a": 4.198, "c": 16.321}, "sites": [["Ra", "4e", 0, 0, 0.3521], ["Zn", "2a", 0, 0, 0], ["F", "4c", 0, 0.5, 0], ["F", "4d", 0, 0.5, 0.25], ["F", "4e", 0, 0, 0.1181]], "relaxed_in": "r²SCAN", "starting_structure": "a guess, made by putting other elements into another crystal's structure, with its cell estimated from like compounds, by learned potentials and a fit to DFT's volumes"}, "ground_state": {"method": "r²SCAN", "program": "dft", "energy_above_hull_meV_per_atom": 0, "magnetic_order": "none"}, "run_times": {"this_property": ["r²SCAN single point with electric field gradients (9 atoms, 243 k-points): 9 s on 4 vCPUs (Intel Xeon)."]}}